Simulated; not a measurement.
{"formula": "YIn3S6", "space_group": "P2_1/m", "property": "electric field gradients and quadrupole couplings", "method": {"name": "r²SCAN", "program": "dft", "known_error": "In our tests on 74 crystals, 83 quadrupole couplings of various elements lay typically 10% from the measured ones, and within 25% four times in five, though small ones can be far off."}, "notes": ["The gradients are for atoms at rest. Vzz is the tensor's principal value of largest size. A coupling is the size of eQVzz/h, for the isotope's tabulated quadrupole moment Q (Stone, IAEA, INDC(NDS)-0833, 2021). A site's number counts its element's sites in the structure's order.", "Spin–orbit coupling is left out, which can move the gradients at and beside In. In our tests it moved some heavy elements' by next to nothing, and Bi's in Bi₂Se₃ by over half.", "The remaining notes are on the crystal's structure and ground state.", "The gap in r²SCAN is typically 20 to 30% too narrow, by our tests."], "caution": "Some of these results are doubtful; see the notes after them.", "values": {"sites": {"Y": {"Vzz_1e21_V_per_m2": 2.45, "asymmetry": 0.66}, "In1": {"Vzz_1e21_V_per_m2": -6.12, "asymmetry": 0.39, "Vzz_axis": "towards a neighbouring S", "isotope": "115In", "quadrupole_coupling_size_MHz": 114, "highest_NQR_line_MHz": 18.8}, "In2": {"Vzz_1e21_V_per_m2": -3.55, "asymmetry": 0.85, "Vzz_axis": "along b", "isotope": "115In", "quadrupole_coupling_size_MHz": 66.3, "highest_NQR_line_MHz": 10.4}, "In3": {"Vzz_1e21_V_per_m2": 4.6, "asymmetry": 0.41, "Vzz_axis": "at 62° to its shortest bond (to S)", "isotope": "115In", "quadrupole_coupling_size_MHz": 85.9, "highest_NQR_line_MHz": 14.1}, "S1": {"Vzz_1e21_V_per_m2": -6.16, "asymmetry": 0.3, "isotope": "33S", "quadrupole_coupling_size_MHz": 10.3, "highest_NQR_line_MHz": 5.25}, "S2": {"Vzz_1e21_V_per_m2": -8.51, "asymmetry": 0.38, "isotope": "33S", "quadrupole_coupling_size_MHz": 14.3, "highest_NQR_line_MHz": 7.31}, "S3": {"Vzz_1e21_V_per_m2": 3.66, "asymmetry": 0.24, "isotope": "33S", "quadrupole_coupling_size_MHz": 6.15, "highest_NQR_line_MHz": 3.1}, "S4": {"Vzz_1e21_V_per_m2": -3.4, "asymmetry": 0.37, "isotope": "33S", "quadrupole_coupling_size_MHz": 5.71, "highest_NQR_line_MHz": 2.92}, "S5": {"Vzz_1e21_V_per_m2": -1.92, "asymmetry": 0.6, "isotope": "33S", "quadrupole_coupling_size_MHz": 3.21, "highest_NQR_line_MHz": 1.7}, "S6": {"Vzz_1e21_V_per_m2": -2.8, "asymmetry": 0.7, "isotope": "33S", "quadrupole_coupling_size_MHz": 4.7, "highest_NQR_line_MHz": 2.54}}}, "structure": {"cell": {"a": 10.85, "b": 3.852, "c": 11.221, "beta": 111.95}, "sites": [["Y", "2e", 0.2019, 0.25, 0.051], ["In", "2e", 0.334, 0.25, 0.4387], ["In", "2e", 0.5962, 0.25, 0.1692], ["In", "2e", 0.9824, 0.25, 0.7048], ["S", "2e", 0.1049, 0.25, 0.4515], ["S", "2e", 0.2396, 0.25, 0.7976], ["S", "2e", 0.5616, 0.25, 0.3961], ["S", "2e", 0.5895, 0.25, 0.9283], ["S", "2e", 0.7606, 0.25, 0.7449], ["S", "2e", 0.9631, 0.25, 0.101]], "relaxed_in": "r²SCAN", "starting_structure": "a calculated one from the Alexandria database"}, "ground_state": {"method": "r²SCAN", "program": "dft", "energy_above_hull_meV_per_atom": 34, "magnetic_order": "none"}, "notes_on_the_results": {"notes": ["By Löwdin's projections, In1's p orbital along the axis of Vzz holds 0.52 electrons, and the two across it 0.50 each on average; In2's p orbital along the axis of Vzz holds 0.51 electrons, and the two across it 0.51 each on average; In3's p orbital along the axis of Vzz holds 0.50 electrons, and the two across it 0.52 each on average. These counts move charge from anions to cations, so they compare only between sites with like neighbours, and to about 0.03 electron. In our tests an imbalance of under 0.2 electron followed the gradient poorly.", "Where the asymmetry is near 1, Vzz's sign and axis say little."]}, "run_times": {"this_property": ["r²SCAN single point with electric field gradients (20 atoms, 90 k-points): 9 s on 16 vCPUs (AMD EPYC).", "r²SCAN single point (20 atoms, 90 k-points): 9 s on 16 vCPUs (AMD EPYC).", "Together these used 4.8 vCPU-minutes."]}}